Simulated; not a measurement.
{"formula": "BN", "space_group": "P6_3/mmc", "property": "point defect", "of": {"defect": "N vacancy"}, "method": {"name": "r²SCAN+rVV10 supercell at one k-point, searched from several starting structures in PBEsol, corrected for its size, and set against HSE06's band edges, with the energies of the states that are stable or nearly so from a larger supercell of 200 atoms", "program": "VASP 6.6.1, with our DFT code for the band edges and the permittivity, and pydefect 0.10.1 for the correction", "known_error": "Seven anion vacancies' levels were 0.6 eV from measured ones on average; formation energies were 0.5 eV off for Schottky and Frenkel pairs, nearly all in halides, and a like calculation of neutral oxygen vacancies was 0.8 eV off; those tests had no larger supercell."}, "notes": ["Charges from +3 to −1 were calculated, in a supercell of 96 atoms whose images lie 9.9 Å apart. There, at one mean-value k-point, away from Γ, VASP relaxed twelve defect structures with PBEsol, and then, with r²SCAN+rVV10, the best at each charge that the defect held. A relaxation stops, often at its first step in the second functional, once it is predicted to gain under 4 meV more in the first or 8 meV in the second, and that gain is counted. One that runs out of steps may have up to 50 meV left. The size correction (after Kumagai and Oba) uses a static permittivity of 3.2 to 6.3 by axis.", "N₂ is taken as no richer than at 1000 K and 1 bar, and all else is at 0 K.", "The remaining notes are on the crystal's structure and ground state.", "The gap in r²SCAN+rVV10 is typically 20 to 30% too narrow, by our tests."], "caution": "Some of these results are doubtful; see the notes after them.", "values": {"host_band_gap_eV": 5.52, "stable_charges": [1, 0, -1], "transition_levels": [{"charges": "+1/0", "above_valence_band_eV": 3.21, "below_conduction_band_eV": 2.31}, {"charges": "0/-1", "above_valence_band_eV": 4.28, "below_conduction_band_eV": 1.24}], "formation_energy_with_fermi_level_at_valence_band_top_eV": {"+1": 2.06, "0": 5.27, "-1": 9.55}, "formation_energy_with_fermi_level_in_mid_gap_eV": 4.82, "growth_for_these_energies": {"favours_the_defect": "most", "chemical_potentials_from_elements_at_0_K_eV": {"N": -2.82}, "in_equilibrium_with": ["elemental B"]}, "opposite_growth": {"chemical_potentials_from_elements_at_0_K_eV": {"N": -1.03}, "in_equilibrium_with": ["N₂ gas at 1000 K and 1 bar"], "adds_to_formation_energy_eV": 1.79}, "unpaired_electrons": {"+1": 0, "0": 1, "-1": 0}, "capture_of_a_carrier": {"charge_before": 0, "captures": "hole", "zero_phonon_line_eV": 3.21, "relaxation_energy_eV": 0.79, "mean_phonon_energy_meV": 101, "huang_rhys_factor": 7.9, "classical_barrier_to_nonradiative_capture_eV": 1.85, "emission_peak_if_radiative_eV": 2.42, "emission_width_at_300_K_eV": 0.68}}, "structure": {"cell": {"a": 2.501, "c": 6.526}, "sites": [["B", "2c", "1/3", "2/3", 0.25], ["N", "2d", "1/3", "2/3", 0.75]], "relaxed_in": "r²SCAN+rVV10", "starting_structure": "a measured one from the Crystallography Open Database"}, "ground_state": {"method": "r²SCAN+rVV10", "program": "our DFT code", "energy_above_hull_meV_per_atom": 0, "magnetic_order": "none"}, "notes_on_the_results": {"notes": ["Aligned by the mean electrostatic potential, HSE06's valence-band top lies 0.54 eV below r²SCAN+rVV10's, and its conduction-band bottom 0.23 eV above r²SCAN+rVV10's, whose gap is 4.76 eV with the supercell's settings. Unless it is said below, a deep level stays put while those edges move, so its depth changes by that edge's shift.", "With r²SCAN+rVV10, VASP also relaxed the states that are stable or nearly so in a larger supercell, of 200 atoms whose images lie 12.5 Å apart, and corrected them likewise. That changed their energies by +0.03 eV at +1, 0.00 eV at 0 and 0.00 eV at −1. The results include those changes, while the structures, the relaxation that follows a capture and any other state's energy are the first cell's. Counting from the valence-band top, the first cell alone gave (+1/0) at 3.24 eV; (0/−1) at 4.28 eV.", "At a charge of +1, its 3 nearest B (at first 1.44 Å away) move by under 0.05 Å on average. At a charge of 0, with one unpaired electron and 57% of the atoms' spin on two B, its 3 nearest B (at first 1.44 Å away) move about 0.1 Å inwards. At a charge of −1, its 3 nearest B (at first 1.44 Å away) move by up to 0.3 Å inwards.", "At a charge of 0 the defect can capture a hole from the valence-band top, which frees 3.21 eV. The atoms then move, by 1.6 amu^½ Å in mass-weighted distance, and give 0.79 eV to phonons, so the emission peaks at 2.42 eV. Of that relaxation, 0.15 eV is the correction for the cell's size, mostly for the ions' polarisation beyond it. The motion and its forces are only those within the cell. By the forces that set off that motion, the phonons' mean energy is 101 meV, and so the Huang–Rhys factor is 7.9. That makes the band 0.66 eV wide at half its height in the cold, and 0.68 eV at 300 K. The two states' parabolas cross 1.8 eV up, which is the classical barrier to capture without light. Any error in HSE06's gap passes into these energies. Stiff modes rule the phonons' mean energy, so the Huang–Rhys factor is a lower bound. In our tests in GaN, this method's emission peaks were 0.15 to 0.9 eV too low.", "HSE06 often makes so wide a gap too narrow, by a few tenths of an eV or, in the widest, by over 2 eV, so levels may lie further from one edge or both than is given, and one just inside the true gap may be missed. The edges' error also passes into the formation energies of charged states, and of those with a shallow or localised carrier."]}, "run_times": {"this_property": ["Our DFT code, r²SCAN single point, 2 runs (4 atoms): 3 s (324 k-points) and 7 s (1,350 k-points) on 4 vCPUs.", "Our DFT code, r²SCAN single point with band energies, 4 runs (4 atoms): from 2 s (720 k-points, bands at 4 k-points) to 4 s (324 k-points, bands at 140 k-points) on 4 vCPUs, summing to 12 s.", "Our DFT code, HSE06 single point with band energies (4 atoms, 192 k-points, bands at 6 k-points): 12 s on 16 vCPUs (AMD EPYC).", "Our DFT code, r²SCAN DFPT Γ-point phonons, permittivity and Born charges with their ground state (4 atoms, 324 k-points, 324-point k-mesh for the density and further k-points of its own for the field's response): 8 s on 4 vCPUs (Intel Xeon 6975P-C).", "pydefect, finite-size charge corrections, 15 runs: 2 to 3 s each on 4 vCPUs, summing to 31 s.", "Its runs, timed or not, include those on the perfect crystal, and any on an element, but not those behind its hull of competing phases."]}}